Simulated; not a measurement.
{"formula": "YMoMnSi2", "space_group": "I-4m2", "property": "magnetic ground state among collinear orders", "method": {"name": "r²SCAN", "program": "dft", "known_error": "On metals of V to Ni other than oxides and halides in our tests, it told rightly whether a magnet has a net moment or is an antiferromagnet in 82 of 96, made strong magnets' net moments 14% too large on average, and gave moments to 13 of 22 that have no magnetic order. Its competing phases and elements may have used any of our builds. Put on one zero, their energies agreed within 0.13 meV per atom in nine of ten, but about one magnetic run in fifty ended in another state."}, "notes": ["The moments are spins alone, and a site's is that within a sphere whose radius is about 0.4 of its atom's shortest bond.", "Moments that are too large can reverse the polarisation's sign, as they do in iron.", "In our tests r²SCAN made most magnetic metals' net moments too large, a few by over half. A weak moment can be several times too large, and even a large one may not be real."], "caution": "Some of these results are doubtful; see the notes after them.", "values": {"magnetic_order": "ferromagnetic", "kind_of_order_is_decided_in_this_method": true, "net_moment_μB_per_formula_unit": 2.79, "magnetisation_T": 0.38, "site_moments_μB": {"Y": -0.1, "Mo": -0.18, "Mn": 3.27, "Si": -0.04}, "spin_polarisation_at_fermi_level_percent": -3, "list_of_orders": [{"order": "parallel spins", "energy_meV_per_magnetic_atom": 0}, {"order": "spins opposed in none of the Mn–Mn pairs at 3.95 Å and half at 6.15 Å", "energy_meV_per_magnetic_atom": 14.8}, {"order": "spins opposed in none of the Mn–Mn pairs at 3.95 Å and all at 6.15 Å", "energy_meV_per_magnetic_atom": 49}, {"order": "spins opposed in half of the Mn–Mn pairs at 3.95 Å and half at 6.15 Å", "energy_meV_per_magnetic_atom": 142}, {"order": "spins opposed in all of the Mn–Mn pairs at 3.95 Å and half at 6.15 Å", "energy_meV_per_magnetic_atom": 145}]}, "structure": {"cell": {"a": 3.953, "c": 10.967}, "sites": [["Y", "2a", 0, 0, 0], ["Mo", "2c", 0, 0.5, 0.25], ["Mn", "2d", 0, 0.5, 0.75], ["Si", "4e", 0, 0, 0.3895]], "relaxed_in": "r²SCAN", "starting_structure": "a calculated one from the Alexandria database"}, "ground_state": {"method": "r²SCAN", "program": "dft", "energy_above_hull_meV_per_atom": 47}, "notes_on_the_results": {"notes": ["By their coarse meshes of k-points, the list's energies can be several meV off.", "The polarisation is averaged over about 0.1 eV, and is negative since it favours the minority spin.", "This is the lowest state found from five collinear starts. The list's distances and energies, per Mn, are from rougher runs with fewer k-points, on the structure relaxed from parallel spins. With the two compared states relaxed and with the full k-points, the best other state lies 16.5 meV per Mn higher. The best other state turns over less often than the simplest orders do, as with two layers up and two down, or unevenly, as with one spin in four. Against parallel spins, the lowest of the simplest lies at +48 meV per Mn with the full k-points."]}}